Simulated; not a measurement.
{"formula": "Ni3RhPt4", "space_group": "I4/mmm", "property": "electric field gradients and quadrupole couplings", "method": {"name": "r²SCAN", "program": "our DFT code", "known_error": "These runs use our DFT code's usual PAW data, as the ground state did."}, "notes": ["The gradients are for atoms at rest. Vzz is the tensor's principal value of largest size. A coupling is the size of eQVzz/h, for the isotope's tabulated quadrupole moment Q (Stone, IAEA, INDC(NDS)-0833, 2021). A site's number counts its element's sites in the structure's order.", "Spin–orbit coupling is left out, which can move the gradients at and beside Pt. In our tests it moved some heavy elements' by next to nothing, and Bi's in Bi₂Se₃ by over half.", "We haven't compared a gradient at Pt with measurement, so the known error doesn't cover it.", "The gradients are those of the magnetic state, whose order, uneven filling of the orbitals or slight distortion can give a site a gradient or an asymmetry that the structure's symmetry forbids. Where it makes a site's atoms differ, the largest is given. An NQR line leaves out the hyperfine field of that order, which would split it.", "The remaining notes are on the crystal's structure and ground state.", "r²SCAN can give a metal moments that are too large, or that the real one lacks, and can choose the wrong order."], "caution": "Some of these results are doubtful; see the notes after them.", "values": {"sites": {"Ni1": {"Vzz_1e21_V_per_m2": 0.91, "asymmetry": 0.0, "isotope": "61Ni", "quadrupole_coupling_size_MHz": 3.57, "highest_NQR_line_MHz": 1.79}, "Ni2": {"Vzz_1e21_V_per_m2": 3.64, "asymmetry": 0.0, "isotope": "61Ni", "quadrupole_coupling_size_MHz": 14.2, "highest_NQR_line_MHz": 7.12}, "Rh": {"Vzz_1e21_V_per_m2": -1.24, "asymmetry": 0.0}, "Pt": {"Vzz_1e21_V_per_m2": -4.29, "asymmetry": 0.51, "Vzz_axis": "at right angles to c"}}}, "structure": {"cell": {"a": 3.824, "c": 14.808}, "sites": [["Ni", "2a", 0, 0, 0], ["Ni", "4e", 0, 0, 0.249], ["Rh", "2b", 0, 0, 0.5], ["Pt", "8g", 0, 0.5, 0.1292]], "relaxed_in": "r²SCAN", "starting_structure": "a calculated one from the Alexandria database"}, "ground_state": {"method": "r²SCAN", "program": "our DFT code", "energy_above_hull_meV_per_atom": 17, "magnetic_order": "ferromagnetic"}, "notes_on_the_results": {"notes": ["By Löwdin's projections in our DFT code, Pt's d orbitals hold 8.97 electrons, and dxy + dx²−y² − (dxz + dyz)/2 − dz² is +0.05, with z along the axis of Vzz. These counts move charge from anions to cations, so they compare only between sites with like neighbours, and to about 0.03 electron. A positive imbalance makes Vzz more positive, but uneven p orbitals, which aren't counted, often outweigh it.", "The gradient at Pt is what is left of large parts that cancel.", "The gradient at Ni1 and Ni2 is less sure than the known error says. In our repeats of gradients over 0.3 × 10²¹ V/m² that passed our other checks, our DFT code's and VASP's sizes differed by over a quarter at 17 of 48 sites of Ni, against 4% of the sites of most other elements.", "At Ni1, Ni2 and Rh, a coarser mesh of k-points may change the gradient by up to a quarter, or by 0.04 × 10²¹ V/m² where it is small."]}, "run_times": {"this_property": ["Our DFT code, r²SCAN single point with electric field gradients (8 atoms, 3,888 k-points, spin-polarised): 48 s on 16 vCPUs (Intel Xeon).", "Our DFT code, r²SCAN single point with electric field gradients on a coarser k-mesh as a check (8 atoms, 1,728 k-points, spin-polarised): 3.5 min on 4 vCPUs (Intel Xeon).", "Our DFT code, r²SCAN single point (8 atoms, 784 k-points, spin-polarised): 97 s on 4 vCPUs (AMD EPYC).", "Together these used 33 vCPU-minutes."]}}